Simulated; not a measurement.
{"formula": "Y2CuSn", "space_group": "P2_1/m", "property": "plasma frequency and Fermi velocity", "method": {"name": "r²SCAN", "program": "The DFT code and BoltzTraP2 26.3.1", "known_error": "In our tests on 28 metals, its plasma frequencies missed the measured ones by 13% in the median and were mostly too high, most of all in the magnets Fe and FeSn, at 1.7 and 2.6 times the measured."}, "notes": ["BoltzTraP2 interpolated the bands from 773 irreducible k-points. The sums over the Fermi surface are at 300 K, without spin–orbit coupling. The plasma frequency is Drude's, unscreened. All electrons are taken to have one mean free path λ, which isn't calculated. Correlations that make electrons heavier are left out.", "These are the figures of the magnetic order that is given, and can change much with that order.", "The remaining notes are on the crystal's structure and ground state.", "r²SCAN can give a metal moments that are too large, or that the real one lacks, and can choose the wrong order."], "structure": {"cell": {"a": 6.11, "b": 4.322, "c": 7.955, "beta": 109.47}, "sites": [["Y", "2e", 0.2028, 0.25, 0.4423], ["Y", "2e", 0.205, 0.25, 0.9065], ["Cu", "2e", 0.6421, 0.25, 0.2852], ["Sn", "2e", 0.652, 0.25, 0.7896]], "relaxed_in": "r²SCAN", "starting_structure": "a calculated one from the Alexandria database"}, "values": {"plasma_frequency_eV": 2.21, "rms_fermi_velocity_1e5_m_per_s": 3.24, "resistivity_times_mean_free_path_1e-16_ohm_m2": 35.2, "lowest_plasma_frequency_eV": 1.97, "highest_plasma_frequency_eV": 2.37, "resistivity_times_mean_free_path_along_best_axis_1e-16_ohm_m2": 29.4, "resistivity_times_mean_free_path_along_worst_axis_1e-16_ohm_m2": 43.7, "spin_polarisation_of_current_percent": 38}, "ground_state": {"method": "r²SCAN", "program": "dft", "energy_above_hull_meV_per_atom": 75, "magnetic_order": "ferromagnetic"}, "notes_on_the_results": {"notes": ["The plasma frequency is 2.37 eV along b, 2.29 at 8° from c and 1.97 at 8° from the normal to the bc plane, with a root mean square of 2.21.", "The resistivity times λ is 29.4 × 10⁻¹⁶ Ω m² along b, 35.3 at 9° from [10−1] and 43.7 at 21° from the normal to the bc plane, with a harmonic mean of 35.2.", "The mean plasma frequency is 1.84 eV for the majority spin and 1.23 eV for the minority spin, which add in squares. In these sums the two spins have 0.32 and 0.12 states per eV and atom, with root-mean-square velocities of 3.15 and 3.47 × 10⁵ m/s. With one relaxation time, the current's spin polarisation is 38%, in favour of the majority spin."]}, "run_times": {"this_property": ["r²SCAN single point with band energies, 5 runs (8 atoms, 480 k-points, spin-polarised): from 35 s (bands at 773 k-points) to 49 s (bands at 300 k-points) on 16 vCPUs, summing to 3.5 min.", "BoltzTraP2, band interpolation and Boltzmann transport, 3 runs (8 atoms, 13 bands): from 4 s (110 irreducible k-points) to 6 s (773 irreducible k-points) on 4 vCPUs (Intel Xeon), summing to 14 s.", "Together these used 56 vCPU-minutes."]}}